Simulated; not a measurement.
{"formula": "C15H11NO4", "space_group": "P-1", "property": "band gap under pressure", "method": {"name": "r²SCAN+rVV10, from cells of slightly less and more volume with the shape and atoms relaxed, at 0 K", "program": "dft", "known_error": "In our tests of r²SCAN on nine mostly stiff crystals without moments, the gap's dE/d ln V was on average 1.0 eV from the measured one and its dE/dP 7 meV per GPa, though a soft crystal's error per GPa can be many times that."}, "notes": ["Its molecules, chains or layers are only weakly bound to one another, so the modulus, and any slope per GPa, is rough.", "The remaining notes are on the crystal's structure and ground state.", "In a crystal of molecules, the gap in r²SCAN+rVV10 was typically 35 to 45% narrower than by G₀W₀ in our tests."], "structure": {"cell": {"a": 7.452, "b": 8.137, "c": 10.425, "alpha": 67.84, "beta": 79.98, "gamma": 75.67}, "sites": [["C", "2i", 0.0377, 0.4423, 0.204], ["C", "2i", 0.0503, 0.5275, 0.2948], ["C", "2i", 0.1105, 0.3845, 0.6507], ["C", "2i", 0.1342, 0.5518, 0.8337], ["C", "2i", 0.2035, 0.0373, 0.989], ["C", "2i", 0.2343, 0.8341, 0.427], ["C", "2i", 0.2391, 0.9903, 0.1259], ["C", "2i", 0.2614, 0.9827, 0.4712], ["C", "2i", 0.2852, 0.3769, 0.6872], ["C", "2i", 0.285, 0.9229, 0.9149], ["C", "2i", 0.2942, 0.4595, 0.7808], ["C", "2i", 0.3553, 0.8264, 0.1923], ["C", "2i", 0.4011, 0.7597, 0.98], ["C", "2i", 0.4334, 0.7116, 0.1176], ["C", "2i", 0.4498, 0.302, 0.6098], ["H", "2i", 0.1055, 0.3202, 0.5778], ["H", "2i", 0.1051, 0.8808, 0.3771], ["H", "2i", 0.1632, 0.3714, 0.1624], ["H", "2i", 0.1105, 0.1639, 0.9405], ["H", "2i", 0.1471, 0.6183, 0.9033], ["H", "2i", 0.1846, 0.5206, 0.3251], ["H", "2i", 0.1763, 0.0811, 0.1823], ["H", "2i", 0.2174, 0.7191, 0.5219], ["H", "2i", 0.2585, 0.9592, 0.8076], ["H", "2i", 0.3863, 0.1782, 0.4197], ["H", "2i", 0.4653, 0.6666, 0.9257], ["O", "2i", 0.1862, 1.0014, 0.5793], ["O", "2i", 0.3684, 0.0902, 0.3801], ["O", "2i", 0.4386, 0.3145, 0.4889], ["O", "2i", 0.4621, 0.4593, 0.8187], ["N", "2i", 0.3849, 0.7771, 0.3338]], "relaxed_in": "r²SCAN+rVV10", "starting_structure": "a measured one from the Crystallography Open Database"}, "values": {"gap_slope_with_pressure_meV_per_GPa": -174, "gap_slope_with_log_volume_eV": 2.44, "least_direct_gap_slope_with_log_volume_eV": 2.42, "hydrostatic_bulk_modulus_GPa": 14.0}, "ground_state": {"method": "r²SCAN+rVV10", "program": "dft", "energy_above_hull_meV_per_atom": 225, "band_gap_eV": 2.89, "magnetic_order": "none"}, "notes_on_the_results": {"notes": ["With 2% less and more volume (steps of 0.02 in ln V), and the shape and atoms relaxed, the pressure changes by +0.30 and −0.26 GPa, which is a bulk modulus of 14.0 GPa. Each 1% of volume changes a by 0.33%, b by 0.39% and c by 0.14%, and the angles too.", "The r²SCAN+rVV10 gap changes by −49 meV when squeezed and by +48 meV when stretched, so dE/d ln V is 2.44 eV and dE/dP is −174.4 meV per GPa.", "The gap stays direct, so the least direct gap has nearly the same slope."]}, "run_times": {"this_property": ["r²SCAN+rVV10 relaxation in a fixed cell, 11 runs (62 atoms, 80 k-points): from 39 s (1 step) to 3.4 min (9 steps) on 16 vCPUs (Intel Xeon), summing to 23 min.", "r²SCAN+rVV10 single point with band energies, 3 runs (62 atoms, 18 k-points, bands at 80 k-points): 33 to 59 s each on 16 vCPUs, summing to 2.3 min.", "Together these used 6.7 vCPU-hours."]}}